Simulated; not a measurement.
{"formula": "KTaP2O6(P2O7)", "space_group": "P2_12_12_1", "property": "doping limits", "method": {"name": "r²SCAN supercells of the charged native defects, at one k-point, corrected for their size, and set against HSE06's band edges", "program": "VASP 6.6.1, with our DFT code for the band edges and the permittivity, and pydefect 0.10.1 for the correction", "known_error": "Where two crystals' limits differed by 0.75 eV or more, the one with the lower value had reached the higher measured carrier density in 26 of 26 p-type pairs, mostly against three oxides, and 36 of 47 n-type ones, and in wide gaps the limits can be too hopeful by 0.7 eV or more."}, "notes": ["A limit is the Fermi level at which the first of these native defects costs nothing, and says nothing of whether a dopant dissolves or is shallow.", "The remaining notes are on the crystal's structure and ground state.", "In a wide-gap oxide of Ti, V, Nb, Ta, Mo or W, the gap in r²SCAN is typically 0 to 15% below the measured edge of absorption, by our tests.", "With spin–orbit coupling a gap in r²SCAN is usually too narrow, so it needn't be nearer the real one than the gap without."], "caution": "The crystal's structure or ground state is in some doubt; see the notes after the results.", "values": {"host_band_gap_eV": 5.43, "p_type_limit_above_valence_band_eV": null, "n_type_limit_below_conduction_band_eV": null, "growth_for_these_limits": "the best for each doping", "are_only_lower_bounds": true}, "structure": {"cell": {"a": 7.072, "b": 8.453, "c": 17.972}, "sites": [["K", "4a", 0.2402, 0.2006, 0.024], ["Ta", "4a", 0.2273, 0.7812, 0.7906], ["P", "4a", 0.0587, 0.7868, 0.073], ["P", "4a", 0.0803, 0.3921, 0.5729], ["P", "4a", 0.0992, 0.8418, 0.3207], ["P", "4a", 0.0984, 0.4005, 0.8344], ["O", "4a", 0.0083, 0.2688, 0.5119], ["O", "4a", 0.0052, 0.8328, 0.8542], ["O", "4a", 0.042, 0.557, 0.5543], ["O", "4a", 0.0523, 0.8414, 0.4], ["O", "4a", 0.0683, 0.3005, 0.2317], ["O", "4a", 0.0833, 0.8321, 0.7022], ["O", "4a", 0.0989, 0.399, 0.9158], ["O", "4a", 0.1168, 0.2394, 0.3828], ["O", "4a", 0.1346, 0.563, 0.7976], ["O", "4a", 0.15, 0.9361, 0.0919], ["O", "4a", 0.185, 0.9974, 0.2905], ["O", "4a", 0.1978, 0.6384, 0.0787], ["O", "4a", 0.2436, 0.7075, 0.2961]], "relaxed_in": "r²SCAN", "starting_structure": "a calculated one from the Materials Project"}, "ground_state": {"method": "r²SCAN", "program": "our DFT code", "energy_above_hull_meV_per_atom": 0, "magnetic_order": "none"}, "notes_on_the_results": {"notes": ["The limits are from vacancies of K, Ta, P and O; the vacancy of a whole P₂O₇ ion; interstitial K, Ta, P and O; the antisites O on K, O on Ta, O on P, K on O, Ta on O, Ta on K and P on O. Of the sites of P and O, only three each were calculated. Net charges are in brackets, with any spin. With its electrons paired, each is taken at its usual charges, or, if it has none, at growing charges of both signs, up to one that is too great for it, and beyond 4 only as far as its ions' full charges lead. Unpaired electrons are tried where one of those states has a level for them. A listed state needn't be the defect's stable one anywhere in the gap, and at a high charge may include carriers that the host traps beside it. No molecular ion was calculated as an interstitial. The supercell has 152 atoms, and its images lie 11.0 Å apart. There, at one mean-value k-point, away from Γ, VASP relaxed 178 defect structures with PBEsol, and then, with r²SCAN, each defect's best at each charge that it held. A relaxation stops, often at its first step in the second functional, once it is predicted to gain under 4 meV more in the first or 8 meV in the second, and that gain is counted. One that runs out of steps may have up to 50 meV left. The size correction (after Kumagai and Oba) uses a static permittivity of 6.5 to 8.0 by axis.", "Aligned by the mean electrostatic potential, HSE06's valence-band top lies 0.82 eV below r²SCAN's, and its conduction-band bottom 0.31 eV above r²SCAN's, whose gap is 4.29 eV with the supercell's settings. These values leave out spin–orbit coupling, which narrows the ground state's gap by 0.11 eV. HSE06 can make a gap this wide too narrow, and both limits too hopeful. In our tests the limits were up to 0.7 eV too hopeful in main-group oxides and nitrides, and the gaps fell shortest in salts, while those of titanates and a tantalate were about right. The chemical potentials are bounded by the crystal's competing phases, calculated in our DFT code with r²SCAN at 0 K, and by O₂ at 1000 K and 1 bar, with free energies from CODATA and the NIST-JANAF tables. Any lower form of its own formula is ignored.", "p-type limit: not settled, since a calculation gave no energy for interstitial Ta (5+), which might pin first. The structures that did settle put it at 1.13 eV or more, counted from the valence-band top into the gap. With the Fermi level at that value, Ta on K (4+) and K on O (3+) cost nothing. This is with chemical potentials, counted from the elements at 0 K, of −4.38 eV for K, −10.09 eV for Ta, −4.66 eV for P and −1.10 eV for O, in equilibrium with O₂ gas at 1000 K and 1 bar, solid P₂O₅ from the Materials Project and solid K₂P₄O₁₁ from our own calculations. The limit depends on how stable solid K₂P₄O₁₁ really is, for which only a predicted structure was used.", "In that growth, with the Fermi level at the valence-band top, the formation energies, in the order in which the donors would pin it, are −4.53 eV for Ta on K (4+), −3.38 eV for K on O (3+), −2.25 eV for the O vacancy (2+), −1.03 eV for interstitial K (+), −2.12 eV for Ta on K (3+, spin 1/2), −1.93 eV for interstitial P (3+), −0.98 eV for the P₂O₇ vacancy (4+), −0.33 eV for K on O (2+, spin 1/2), 2.77 eV for Ta on O (5+), 2.18 eV for P on O (3+), 2.20 eV for the P₂O₇ vacancy (3+, spin 1/2), 3.70 eV for Ta on O (4+, spin 1/2), 2.86 eV for P on O (2+, spin 1/2), 1.54 eV for K on O (+), 5.33 eV for Ta on O (3+), 7.53 eV for O on Ta (3+), 5.57 eV for O on P (2+, spin 1/2), 3.66 eV for O on K (+), 7.53 eV for O on Ta (2+, spin 1/2), 7.60 eV for Ta on O (2+, spin 1/2), 5.74 eV for P on O (+), 7.24 eV for O on P (+), 7.89 eV for O on Ta (+, spin 1) and 13.12 eV for Ta on O (+). For O on P (3+), a lower form of Ta on O (+) and a lower form of Ta on O (5+) there is only a rough estimate from PBEsol, by which each would pin the Fermi level later. Ta on K (4+) has 7 O at 1.99 to 2.24 Å, where K had 7 O at 2.62 to 2.88 Å, and 4 O atoms have moved 0.8 to 1.0 Å towards the defect's site.", "n-type limit: not settled, since a calculation gave no energy for the P vacancy (5−) and interstitial O (2−) and the atoms didn't settle around O on K (3−), which might pin first. The structures that did settle put it at −0.01 eV or more, counted from the conduction-band bottom into the gap. Only with the Fermi level at that value would the K vacancy (−) cost nothing. This is with chemical potentials, counted from the elements at 0 K, of −3.00 eV for K, −4.32 eV for Ta, 0.00 eV for P and −3.08 eV for O, in equilibrium with elemental P, solid KPO₃ from the Materials Project and solid KTa(PO₄)₂ from the Materials Project.", "In that growth, with the Fermi level at the conduction-band bottom, the formation energies, in the order in which the acceptors would pin it, are 0.01 eV for the K vacancy (−), 0.38 eV for P on O (−), 3.13 eV for the Ta vacancy (5−), 4.46 eV for the Ta vacancy (4−, spin 1/2), 2.70 eV for O on K (2−, spin 1/2), 1.96 eV for K on O (−), 6.10 eV for O on P (3−, spin 1), 4.45 eV for K on O (2−, spin 1/2), 8.75 eV for O on P (2−, spin 1/2), 4.89 eV for O on K (−), 9.93 eV for Ta on O (2−, spin 1/2), 12.04 eV for O on Ta (2−, spin 1/2), 9.44 eV for Ta on O (−), 11.77 eV for O on P (−) and 14.74 eV for O on Ta (−, spin 1). Where a defect costs more at a greater charge, by these energies it never takes that charge with the Fermi level in the gap. For O on P (5−) there is only a rough estimate from PBEsol, by which it would pin the Fermi level later. Around the K vacancy (−), its 7 nearest O (at first 2.62 to 2.88 Å away) move by up to 0.2 Å outwards and 0.1 Å inwards.", "The P₂O₇ vacancy (5+), interstitial P (5+), interstitial P (4+), O on K (3+), O on K (2+), Ta on O (7+), Ta on O (6+), P on O (5+) and P on O (4+) are left out, since each doesn't hold that charge here, and takes electrons from the valence band or from distant atoms. The O vacancy (+), O on Ta (7−), O on Ta (6−), O on P (7−), O on P (4−), O on P (6−), K on O (3−), Ta on O (3−), P on O (3−) and P on O (2−) are left out, since each doesn't hold that charge here, and gives electrons to the conduction band or to distant atoms. O on Ta (3−) and O on Ta (5−) are left out, since each gave no energy, so a limit may in truth lie deeper in the gap. Whether a defect holds a charge was tested only in PBEsol or r²SCAN, so a state that is left out might be held with the Fermi level between r²SCAN's band edge and HSE06's. One of the runs for each of O on K (+), O on P (+), O on P (3+), O on P (2+, spin 1/2), O on K (3−), O on Ta (−, spin 1), O on Ta (7−), O on P (−), O on P (3−, spin 1), O on P (5−), O on P (7−) and Ta on O (−) gave no usable energy, so a cheaper form may have been missed. A hole or an electron in a wide orbital that is made of a band's own states is taken to move with that band's edge from r²SCAN to HSE06. The formation energies above include that change, which is 0.31 eV for Ta on O (2−, spin 1/2).", "The remaining notes are on the crystal's structure and ground state.", "The ground state's band edges weren't searched for again with spin–orbit coupling, so its gap with that may be too wide."]}, "run_times": {"this_property": ["Our DFT code, HSE06 single point with band energies (76 atoms, 9 k-points, bands at 1 k-point): 7.1 min on 32 vCPUs (AMD EPYC).", "Our DFT code, r²SCAN single point with band energies (76 atoms, 16 k-points, bands at 4 k-points): 94 s on 16 vCPUs (Intel Xeon).", "Our DFT code, r²SCAN DFPT Γ-point phonons, permittivity and Born charges with their ground state (76 atoms, 8 k-points, further k-points of its own for the field's response): 23 min on 16 vCPUs (Intel Xeon).", "pydefect, finite-size charge corrections, 193 runs: 2 to 5 s each on 4 vCPUs, summing to 7.0 min.", "Its runs, timed or not, include those on the perfect crystal, and any on an element, but not those behind its hull of competing phases."]}}